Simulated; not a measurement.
{"formula": "NbVPd6", "space_group": "P4/mmm", "property": "orbital make-up of the electronic states", "method": {"name": "r²SCAN, with Löwdin's projections of the states", "program": "our DFT code", "known_error": "In our tests on 61 crystals, our DFT code and VASP agreed within 0.05 eV on a centre and 1 point on a share nine times in ten, but another choice of orbitals often changes a share by 10 to 60% of itself, and typically moves a centre by 0.1 eV, or by 0.3 for an early metal's d and 0.7 for a metal's p."}, "notes": ["Our DFT code projects the states on free atoms' orbitals, made orthogonal by Löwdin's method, and our own script averages over energy, so counts and shares are approximate.", "A shell's centre is the mean energy of the middle 80% of its filled states, over all its element's atoms, and its marks are the means around their 10% and 90% points. Its count includes its share of the bonds, so a formally empty shell has one too.", "Energies are from the Fermi level, and states are counted down to −12 eV, or −17 for Nb 4d and V 3d. A shell may have gaps between its marks, so its centre is a mean and needn't be a level. Weight in a distant band can pull a mark far out, and the centre too.", "Densities of states are of both spins, and are converged to about 5%, except beside narrow peaks and in dips. Those at the Fermi level are averaged over about 0.1 eV, so beside a steep edge they take in its tail.", "The rest of the states lies in shells that aren't named, such as most elements' outer s, or in no orbital, as between the atoms. Most metals' empty p shells aren't projected on, so their neighbours' counts and shares take in part of that weight.", "The remaining notes are on the crystal's structure and ground state.", "r²SCAN can give a metal moments that are too large, or that the real one lacks, and can choose the wrong order."], "structure": {"cell": {"a": 5.572, "c": 3.886}, "sites": [["Nb", "1a", 0, 0, 0], ["V", "1c", 0.5, 0.5, 0], ["Pd", "2f", 0, 0.5, 0], ["Pd", "4k", 0.2475, 0.2475, 0.5]], "relaxed_in": "r²SCAN", "starting_structure": "a calculated one from the Alexandria database"}, "values": {"filled_shells": {"Nb 4d": {"electrons_per_atom": 3.9, "centre_eV": -3.43, "lower_mark_eV": -5.6, "upper_mark_eV": -0.7}, "V 3d": {"electrons_per_atom": 3.6, "centre_eV": -1.73, "lower_mark_eV": -4.7, "upper_mark_eV": -0.3}, "Pd 4d": {"electrons_per_atom": 9.3, "centre_eV": -3.43, "lower_mark_eV": -5.3, "upper_mark_eV": -1.4}}, "states_at_the_fermi_level_per_eV_per_atom": 0.36, "mean_states_per_eV_per_atom_in_ranges_from_the_fermi_level": {"−1.5 to 0 eV": 0.82, "−0.3 to 0 eV": 0.46, "0 to 0.3 eV": 0.34, "0 to 1.5 eV": 0.89}, "shares_at_the_fermi_level_percent": {"V 3d": 31, "Nb 4d": 28, "Pd 4d": 24, "the rest": 17}, "states_at_the_fermi_level_per_eV_per_atom_of_its_element": {"Nb 4d": 0.82, "V 3d": 0.9, "Pd 4d": 0.12}}, "ground_state": {"method": "r²SCAN", "program": "our DFT code", "energy_above_hull_meV_per_atom": 9, "magnetic_order": "antiferromagnetic"}, "notes_on_the_results": {"notes": ["Within 1.5 eV of the Fermi level the density of states, per eV and atom and averaged over about 0.1 eV, is highest (1.72) at +0.80 eV. It stays above half of that from +0.58 to +1.33 eV. Within 1.5 eV of the Fermi level it is lowest (0.23) at +0.35 eV."]}, "run_times": {"this_property": ["Our DFT code, r²SCAN single point with density of states (32 atoms, 5×5×5 k-mesh, 10×10×10 k-mesh for the density of states, spin-polarised): 3.4 min on 16 vCPUs (AMD EPYC)."]}}